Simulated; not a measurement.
{"formula": "SrEu2(AsO4)2", "space_group": "R-3m", "property": "magnetic ground state among collinear orders", "method": {"name": "r²SCAN", "program": "dft", "known_error": "On compounds whose moments are Eu's in our tests, it told rightly whether a magnet has a net moment or is an antiferromagnet in 40 of 65, gave a net moment to 25 of the 51 antiferromagnets, and gave moments to all 6 that have no magnetic order. Its competing phases and elements may have used any of our builds. Put on one zero, their energies agreed within 0.13 meV per atom in nine of ten, but about one magnetic run in fifty ended in another state."}, "notes": ["The moments are spins alone, and a site's is that within a sphere whose radius is about 0.4 of its atom's shortest bond.", "r²SCAN can make the volume of a compound of divalent Eu 5% too small.", "r²SCAN puts europium's filled 4f states too high, so the real gap may be much wider than r²SCAN's."], "caution": "Some of these results are doubtful; see the notes after them.", "structure": {"cell": {"a": 5.581, "c": 20.019}, "sites": [["Sr", "3a", 0, 0, 0], ["Eu", "6c", 0, 0, 0.2023], ["As", "6c", 0, 0, 0.4061], ["O", "6c", 0, 0, 0.3222], ["O", "18h", 0.1652, 0.8348, 0.5656]], "relaxed_in": "r²SCAN", "starting_structure": "a calculated one, made by putting other elements into a structure from the Materials Project or the Crystallography Open Database and relaxing it with the learned potential PET-OMat"}, "values": {"magnetic_order": "ferromagnetic", "kind_of_order_is_decided_in_this_method": false, "net_moment_μB_per_formula_unit": 14.0, "magnetisation_T": 0.91, "site_moments_μB": {"Eu": 6.72}, "list_of_orders": [{"order": "parallel spins", "energy_meV_per_magnetic_atom": 0}, {"order": "spins opposed in none of the Eu–Eu pairs at 3.52 Å, none at 5.58 Å and all at 6.16 Å", "energy_meV_per_magnetic_atom": 0.9}, {"order": "spins opposed in 1/6 of the Eu–Eu pairs at 3.52 Å, 1/3 at 5.58 Å and 2/3 at 6.16 Å", "energy_meV_per_magnetic_atom": 3.6}, {"order": "spins opposed in 1/3 of the Eu–Eu pairs at 3.52 Å, 2/3 at 5.58 Å and 2/3 at 6.16 Å", "energy_meV_per_magnetic_atom": 6.1}]}, "ground_state": {"method": "r²SCAN", "program": "dft", "energy_above_hull_meV_per_atom": 52}, "notes_on_the_results": {"notes": ["By their coarse meshes of k-points, the list's energies can be several meV off.", "Going by its formulas, the lowest mixture of competing phases holds more trivalent Eu than the crystal does. r²SCAN binds that ion too weakly, and so puts the crystal too low against that mixture.", "The magnetic order is undecided, since the lowest states are too close to rank with confidence. One of them has opposed spins and no net moment, and the values are for another. The pairs that O bridges at over 140° are Eu–O–Eu at 5.58 Å (156°).", "This is the lowest state found from nine collinear starts. The list's distances and energies, per Eu, are from rougher runs with fewer k-points, on the structure relaxed from parallel spins. With the full k-points, and relaxed only where that promised a gain, the best other state lies 0.8 meV per Eu higher. The gap depends on the order: in r²SCAN and on the same k-points, another state, with opposed spins and no net moment, has a gap that is 0.11 eV wider. The list leaves out further states, from +6.3 up."]}}